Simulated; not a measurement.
{"formula": "Mg4Ag", "space_group": "I4/mmm", "property": "Bader charges", "method": {"name": "r²SCAN, with Bader's analysis of the density", "program": "our DFT code", "known_error": "In our tests on over 100 crystals, our DFT code's and VASP's mean charges of an element differed by 0.01 e in the median, and by about 0.3 e at most, in perchlorates, where our DFT code's match a calculation with all the electrons."}, "notes": ["Sites are numbered by element in the order of the structure's list, and are given only where an element's atoms differ by 0.05 e or more.", "A Bader charge is not an oxidation state: in a salt it's usually smaller, and in an alloy it also counts how the atoms share the space.", "Our own script averages the atoms' charges, and gives any maximum of the density on a bond between two like atoms of a non-metal or metalloid to those atoms.", "Electrons between the atoms, as in an electride, count as an atom's unless the density has a maximum there."], "values": {"mean_charges_e": {"Mg": 0.56, "Ag": -2.23}, "charges_of_unlike_sites_e": {"Mg1": -0.21, "Mg2": 1.32}, "mean_basin_volumes_Å3": {"Mg": 16.6, "Ag": 36.5}}, "structure": {"cell": {"a": 3.367, "c": 18.191}, "sites": [["Mg", "4e", 0, 0, 0.196], ["Mg", "4e", 0, 0, 0.4136], ["Ag", "2a", 0, 0, 0]], "relaxed_in": "r²SCAN", "starting_structure": "a calculated one from the Alexandria database"}, "ground_state": {"method": "r²SCAN", "program": "our DFT code", "energy_above_hull_meV_per_atom": 34, "magnetic_order": "none"}, "notes_on_the_results": {"notes": ["The remaining notes are on the crystal's structure and ground state.", "The crystal's relaxation began in space group Immm with 5 atoms in the primitive cell, and ended within 0.03 Å of the higher symmetry of space group I4/mmm."]}, "run_times": {"this_property": ["Our DFT code, r²SCAN single point with Bader charges (5 atoms, 880 k-points): 28 s on 16 vCPUs (Intel Xeon)."]}}